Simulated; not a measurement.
{"formula": "MnSn2NbO8", "space_group": "Cmmm", "property": "phonon spectrum", "method": {"name": "harmonic phonons by finite displacements in r²SCAN+U", "program": "Our DFT code for the forces and phonopy 4.13 for the interpolation, with our own scripts for the force constants and sums", "known_error": "In our tests of r²SCAN, 11 of 136 crystals with a measured structure had an imaginary mode, and in 7 crystals whose lowest mode was at 20i to 73i cm⁻¹, VASP's lay within 9 cm⁻¹ of it."}, "notes": ["The force constants are from frozen waves at 10 distinct wavevectors, on a superlattice that is at least 13 Å across.", "Its magnetic state has less symmetry than its space group, as has any distortion that comes with it, which can split modes, and where it makes two kinds of one named point, the softer is listed.", "The LO–TO splitting is from Born charges and ε∞ found by perturbation theory in our DFT code with PBEsol+U, on the crystal as relaxed in PBEsol+U, with a U of 3.9 eV on Mn, so the longitudinal modes and the highest frequency are less sure than the rest.", "The zone's boundary is listed only where a wave doubles the cell.", "The dispersion's lines are in the reciprocal axes of the conventional cell, and run from Γ up to the wave that doubles the primitive cell. A point with * is interpolated, which is least sure for the lowest branches, and can make a real mode imaginary. At ζ = 0 the longitudinal modes have their shift for that direction. The moments make some equivalent directions unlike. Each line is only one of those, and its indices don't say which.", "A negative frequency is an imaginary one.", "Wavevectors q are in the reciprocal axes of the conventional cell.", "The values leave out spin–orbit coupling.", "The remaining notes are on the crystal's structure and ground state.", "In our tests on oxides, the gap in r²SCAN with a U missed measured ones by 0.5 eV on average, and was about as often too wide as too narrow.", "r²SCAN+U can choose the wrong magnetic order, or give one to a crystal that really has none."], "caution": "Some of these results are doubtful; see the notes after them.", "structure": {"cell": {"a": 6.693, "b": 6.574, "c": 6.323}, "sites": [["Mn", "2a", 0, 0, 0], ["Sn", "4l", 0, 0.5, 0.2469], ["Nb", "2d", 0, 0, 0.5], ["O", "4i", 0, 0.2941, 0], ["O", "4j", 0, 0.3023, 0.5], ["O", "8o", 0.1936, 0, 0.2631]], "relaxed_in": "r²SCAN+U (U = 1.7 eV on Mn)", "starting_structure": "a calculated one from the Alexandria database"}, "values": {"has_imaginary_modes": true, "most_imaginary_frequency_cm-1": -347, "most_imaginary_at": "q = (1, 0, 1/2)", "highest_frequency_cm-1": 826, "optical_frequencies_at_gamma_cm-1": [-303, 117, 125, 134, 168, 192, 235, 251, 253, 266, 284, 290, 297, 299, 304, 314, 327, 336, 402, 403, 471, 494, 524, 530, 543, 545, 548, 551, 590, 648, 669, 685, 825], "frequencies_at_zone_boundary_cm-1": {"q = (1, 0, 1/2)": [-347, 97, 98, 109, 129, 204, 219, 222, 227, 229, 235, 244, 250, 268, 269, 283, 284, 300, 359, 359, 379, 415, 424, 438, 474, 496, 522, 533, 537, 540, 540, 602, 663, 723, 746, 818], "q = (1/2, 1/2, 0)": [-308, 86, 116, 126, 127, 158, 162, 169, 183, 202, 230, 249, 253, 272, 272, 281, 290, 319, 341, 361, 372, 386, 410, 469, 490, 495, 519, 521, 562, 614, 631, 634, 650, 674, 787, 811], "q = (1/2, 1/2, 1/2)": [-301, 112, 149, 156, 161, 165, 167, 168, 176, 228, 238, 247, 258, 259, 285, 291, 293, 298, 324, 349, 364, 388, 441, 455, 473, 508, 508, 541, 592, 606, 615, 634, 640, 721, 754, 803], "q = (0, 0, 1/2)": [-295, 90, 107, 108, 126, 174, 186, 198, 215, 224, 231, 246, 251, 266, 269, 273, 277, 292, 321, 353, 389, 390, 498, 504, 507, 510, 521, 528, 543, 543, 600, 631, 655, 681, 744, 823], "q = (1, 0, 0)": [-280, 71, 82, 101, 113, 114, 142, 183, 204, 241, 243, 244, 263, 268, 270, 281, 303, 310, 318, 342, 361, 420, 447, 472, 473, 480, 495, 526, 527, 565, 569, 587, 676, 688, 764, 821]}, "dispersion_cm-1": {"(ζ, 0, 0)": {"ζ = 0": [-303, 0, 0, 0, 125, 131, 134, 168, 192, 235, 251, 266, 284, 287, 297, 299, 304, 314, 327, 336, 346, 402, 403, 471, 494, 524, 530, 543, 548, 551, 590, 648, 669, 685, 732, 825], "ζ = 1/3*": [-306, 39, 71, 121, 122, 124, 134, 151, 178, 246, 253, 254, 269, 278, 282, 300, 303, 320, 331, 344, 358, 395, 406, 471, 495, 512, 520, 528, 540, 556, 621, 624, 652, 688, 747, 826], "ζ = 1/2*": [-304, 57, 87, 112, 115, 118, 174, 174, 175, 223, 252, 256, 259, 273, 274, 295, 304, 322, 324, 343, 368, 400, 410, 472, 495, 495, 517, 522, 536, 561, 600, 626, 650, 690, 755, 825], "ζ = 1": [-280, 71, 82, 101, 113, 114, 142, 183, 204, 241, 243, 244, 263, 268, 270, 281, 303, 310, 318, 342, 361, 420, 447, 472, 473, 480, 495, 526, 527, 565, 569, 587, 676, 688, 764, 821]}, "(0, ζ, 0)": {"ζ = 0": [-303, 0, 0, 0, 117, 125, 134, 168, 192, 249, 253, 267, 284, 290, 294, 297, 299, 304, 314, 327, 369, 402, 403, 471, 504, 524, 530, 545, 548, 551, 590, 648, 669, 685, 759, 825], "ζ = 1/2*": [-297, 63, 95, 123, 125, 146, 162, 184, 187, 193, 232, 233, 260, 272, 282, 284, 300, 322, 341, 353, 383, 387, 430, 464, 476, 515, 522, 556, 569, 589, 590, 624, 674, 675, 792, 806], "ζ = 1": [-280, 71, 82, 101, 113, 114, 142, 183, 204, 241, 243, 244, 263, 268, 270, 281, 303, 310, 318, 342, 361, 420, 447, 472, 473, 480, 495, 526, 527, 565, 569, 587, 676, 688, 764, 821]}, "(0, 0, ζ)": {"ζ = 0": [-303, 0, 0, 0, 117, 125, 134, 170, 192, 235, 251, 253, 267, 284, 290, 297, 299, 304, 322, 336, 402, 403, 468, 471, 494, 530, 543, 545, 546, 551, 590, 615, 648, 685, 726, 825], "ζ = 1/4*": [-298, 56, 64, 108, 126, 132, 142, 199, 201, 237, 238, 253, 255, 266, 274, 283, 297, 309, 329, 334, 395, 398, 482, 485, 497, 523, 537, 537, 543, 546, 594, 623, 653, 682, 735, 825], "ζ = 1/2": [-295, 90, 107, 108, 126, 174, 186, 198, 215, 224, 231, 246, 251, 266, 269, 273, 277, 292, 321, 353, 389, 390, 498, 504, 507, 510, 521, 528, 543, 543, 600, 631, 655, 681, 744, 823]}}, "density_of_states": {"bin_width_cm-1": 50, "percent_of_modes": [0, 2, 10, 9, 9, 14, 8, 6, 3, 7, 8, 5, 5, 4, 2, 2, 3], "percent_imaginary": 2.8}, "mean_frequency_cm-1": null, "zero_point_energy_meV_per_atom": null, "vibrational_entropy_J_per_K_mol_atoms": null, "isochoric_heat_capacity_J_per_K_mol_atoms": null}, "ground_state": {"method": "r²SCAN+U", "program": "our DFT code", "energy_above_hull_meV_per_atom": 48, "magnetic_order": "antiferromagnetic"}, "notes_on_the_results": {"notes": ["There are imaginary modes at 10 of the 10 wavevectors that were calculated. The lowest calculated mode is 347i cm⁻¹ at q = (1, 0, 1/2). It has 93% of its kinetic energy on O. O moves furthest. So the crystal, as calculated, would distort at 0 K.", "The optical frequencies at Γ are without the shift of the longitudinal modes, which takes none above the highest.", "The sums over the modes don't count as values, since they need every mode to be real. With every imaginary mode, which is 2.8% of all, taken as a real one of the same size, the sums over the zone give a mean frequency of 376 cm⁻¹, a zero-point energy of 69.9 meV per atom, and at 298 K an entropy of 17.5 and a heat capacity of 18.7 J/(K·mol of atoms).", "The forces are those of its calculated antiferromagnetic order at 0 K."]}, "run_times": {"this_property": ["Our DFT code, r²SCAN+U single point, 139 runs (spin-polarised): from 25 s (24 atoms, 256 k-points) to 20 min (96 atoms, 64 k-points) on 16 vCPUs, summing to 16 h.", "Our DFT code, PBEsol+U single point, 4 runs (24 atoms, spin-polarised): from 10 s (16 k-points, light settings) to 21 s (32 k-points) on 4 vCPUs (AMD EPYC), summing to 58 s.", "Our DFT code, PBEsol+U single point (24 atoms, 128 k-points, spin-polarised): 17 s on 16 vCPUs (AMD EPYC).", "Our DFT code, PBEsol+U search for the lowest filling of the orbitals, 2 runs (24 atoms, 12 k-points, spin-polarised, light settings): 7 to 48 s each on 4 vCPUs (AMD EPYC).", "Our DFT code, PBEsol+U relaxation (24 atoms, 72 k-points, spin-polarised, 5 steps): 21 s on 16 vCPUs (AMD EPYC).", "Our DFT code, PBEsol+U single point with band energies, 2 runs (24 atoms, 128 k-points, spin-polarised): 21 s (bands at 20 k-points) and 39 s (bands at 132 k-points) on 16 vCPUs (AMD EPYC).", "Our DFT code, PBEsol+U DFPT permittivity and Born charges with their ground state (24 atoms, 128 k-points, further k-points of its own for the field's response, spin-polarised): 1.9 min on 16 vCPUs (AMD EPYC).", "phonopy, phonon spectrum and thermal properties from given force constants (12 atoms): 3 s on 4 vCPUs (AMD EPYC).", "phonopy, phonon density of states from given force constants (12 atoms): 2 s on 4 vCPUs (AMD EPYC).", "phonopy, phonon dispersion from given force constants (12 atoms): 1 s on 4 vCPUs (AMD EPYC).", "Together these used 262 vCPU-hours."]}}